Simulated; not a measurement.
{"formula": "Cu2InAlS4", "space_group": "I-4", "property": "point defect", "of": {"defect": "Mg on Cu's site", "site": ["Cu", "2c", 0, 0.5, 0.25]}, "method": {"name": "HSE06 supercell at one k-point, with the atoms held where r²SCAN left them after a search in PBEsol, and corrected for its size", "program": "VASP 6.6.1, with our DFT code for the band gap and the permittivities, and pydefect 0.10.1 for the correction"}, "notes": ["Charges from +1 to −1 were calculated, in a supercell of 48 atoms whose images lie 10.1 Å apart. There, at one mean-value k-point, away from Γ, VASP relaxed twelve defect structures with PBEsol, and then, with r²SCAN, the best at each charge that the defect held. A relaxation stops, often at its first step in the second functional, once it is predicted to gain under 4 meV more in the first or 8 meV in the second, and that gain is counted. One that runs out of steps may have up to 50 meV left. The size correction (after Kumagai and Oba) uses a static permittivity of 9.2 to 9.7 by axis. Of two sites it is on the one that is lowest at a charge of +1, by 0.06 eV in PBEsol. Its other charges were started only there, and on another site its levels may differ.", "Only the nearest neighbours are listed, so longer bonds may be left out.", "A shallow level's depth isn't the hybrid's own, since the model takes its mass and permittivity from the study in r²SCAN.", "The remaining notes are on the crystal's structure and ground state.", "r²SCAN puts Cu's and Ag's filled d levels too high, so such a compound's gap is typically 0.6 to 1.1 eV too narrow, and can close."], "structure": {"cell": {"a": 5.406, "c": 10.805}, "sites": [["Cu", "2a", 0, 0, 0], ["Cu", "2c", 0, 0.5, 0.25], ["In", "2b", 0, 0, 0.5], ["Al", "2d", 0, 0.5, 0.75], ["S", "8g", 0.2319, 0.2399, 0.8674]], "relaxed_in": "r²SCAN", "starting_structure": "a calculated one from the Materials Project"}, "values": {"host_band_gap_eV": 2.06, "stable_charges": [1, 0], "transition_levels": [{"charges": "+1/0", "above_valence_band_eV": 2.03, "below_conduction_band_eV": 0.03, "kind": "shallow donor"}]}, "ground_state": {"method": "r²SCAN", "program": "our DFT code", "energy_above_hull_meV_per_atom": 5, "magnetic_order": "none"}, "notes_on_the_results": {"notes": ["VASP then ran HSE06 on two of the defect's structures and on the perfect cell, with the atoms held. Those are the states that were stable in r²SCAN or might become so, and the hybrid hasn't tested any other charge. The valence-band top is the perfect cell's highest level, moved by r²SCAN's step from its k-point to the true top, and the gap of 2.1 eV is HSE06's by our DFT code.", "As the Fermi level rises through the gap, the defect's charge goes from +1 to 0. (+1/0) is shallow: no deeper state of its electron was found, and a hydrogen-like model with a calculated band mass of 0.21 free-electron masses binds it by roughly 0.033 eV. No negative state was found to be stable in the gap.", "Counting from the valence-band top, the study from r²SCAN's energies, in the same gap, has (+1/0) shallow, about 0.033 eV from the conduction-band bottom by a hydrogen-like model.", "At a charge of +1, it has 4 S at 2.42 Å, where Cu had 4 S at 2.32 Å."], "on_the_method": {"known_error": "Twenty donors' levels were 0.13 eV from measured ones on average, but the eight deeper than 0.1 eV were 0.3 off and the worst 1.2."}}, "run_times": {"this_property": ["Our DFT code, r²SCAN single point (8 atoms, 75 k-points): 6 s on 4 vCPUs (Intel Xeon 6975P-C).", "Our DFT code, HSE06 single point (8 atoms, 5×5×5 k-mesh): 42 s on 16 vCPUs (AMD EPYC).", "Our DFT code, r²SCAN single point with band energies (8 atoms, 128 k-points, bands at 4 k-points): 8 s on 4 vCPUs (AMD EPYC).", "Our DFT code, r²SCAN DFPT Γ-point phonons, permittivity and Born charges with their ground state (8 atoms, 128 k-points, further k-points of its own for the field's response): 32 s on 16 vCPUs (AMD EPYC 9R45).", "pydefect, finite-size charge corrections, 16 runs: 2 to 4 s each on 4 vCPUs, summing to 45 s.", "Its runs, timed or not, include those on the perfect crystal, and the semilocal search for the defect's structures."]}}